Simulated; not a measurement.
{"formula": "Li2ScPaTe4", "space_group": "P2/m", "property": "relaxed structure and formation energy", "method": {"name": "r²SCAN+rVV10", "program": "dft", "known_error": "On compounds of Pa to Cm in our tests, with or without rVV10, it missed over 50 measured formation enthalpies by 0.07 to 0.08 eV per atom and 147 volumes by 2.2% on average. Its competing phases and elements may have used any of our builds. Put on one zero, their energies agreed within 0.13 meV per atom in nine of ten, but about one magnetic run in fifty ended in another state."}, "notes": ["A learned potential took the relaxation's first steps, and DFT finished it. No distortion of lower symmetry was looked for, except any that an order of spins or orbitals brings, so the crystal may be unstable against one.", "The values with spin–orbit coupling rest on a further run, with no atom moved and the spins started along c. All the others leave it out. With Pa to Cm we haven't tested the coupling's effect on the formation energy against measurement, and it can differ much between functionals and between programs.", "The hull is built from a list of measured and predicted phases of these elements, in the same method. Most of those were relaxed by a learned potential and then loosely by DFT, which in a few left the potential's cell as it was.", "In our tests the cohesive energies of 22 transition metals missed by 0.4 eV per atom on average, and a compound carries its elements' errors in proportion.", "In our tests the cohesive energies of Th to Cm missed by up to 1 eV per atom.", "The states at the Fermi level are averaged over about 0.1 eV.", "A label such as Li1 counts that element's sites, in the structure's order.", "The formation energy is relative to bcc Li, hcp Sc (ferromagnetic in r²SCAN+rVV10, unlike the real metal; the moments lower that metal by about 40 meV per Sc atom), tetragonal Pa and trigonal Te.", "Our list of phases has no other structure of this formula, so none was compared.", "Few compounds of Pa have been made, so a missing competing phase is likelier than usual.", "A partly filled 5f shell has several states in r²SCAN, and a calculation can end in one that is up to 0.1 eV per atom above the lowest, with another gap and another ranking of the magnetic orders. In our tests, r²SCAN's volumes for metals with moments on uranium, plutonium or americium ran from 6% too small to 15% too large.", "Protactinium has no stable isotope, so this crystal is radioactive.", "DFT can miss strong correlation in the 5f bands of protactinium, so the real states at the Fermi level may be quite different.", "r²SCAN+rVV10 can give a metal moments that are too large, or that the real one lacks, and can choose the wrong order."], "caution": "Some of these results are doubtful; see the notes after them.", "structure": {"cell": {"a": 7.354, "b": 4.17, "c": 7.486, "beta": 108.36}, "sites": [["Li", "1a", 0, 0, 0], ["Li", "1e", 0.5, 0.5, 0], ["Sc", "1f", 0, 0.5, 0.5], ["Pa", "1g", 0.5, 0, 0.5], ["Te", "2m", 0.2371, 0, 0.7489], ["Te", "2n", 0.2336, 0.5, 0.2395]], "relaxed_in": "r²SCAN+rVV10", "before_relaxation": {"source": "a calculated one from the Alexandria database", "space_group": "P2/m", "cell": {"a": 7.314, "b": 4.182, "c": 7.535, "beta": 108.42}, "sites": [["Li", "1a", 0, 0, 0], ["Li", "1e", 0.5, 0.5, 0], ["Sc", "1f", 0, 0.5, 0.5], ["Pa", "1g", 0.5, 0, 0.5], ["Te", "2m", 0.2394, 0, 0.7498], ["Te", "2n", 0.235, 0.5, 0.2398]]}}, "values": {"formation_energy_eV_per_atom": -1.191, "energy_above_hull_meV_per_atom": 37, "cohesive_energy_eV_per_atom": 4.23, "band_gap_eV": 0.0, "states_at_fermi_level_per_eV_per_atom": 0.33, "unenhanced_sommerfeld_coefficient_mJ_per_K2_per_mol_of_atoms": 0.79, "density_g_per_cm3": 6.1, "volume_Å3_per_atom": 27.23, "magnetic_order": "antiferromagnetic", "kind_of_order_is_decided_in_this_method": true, "net_moment_μB_per_formula_unit": 0.0, "formation_energy_with_spin_orbit_eV_per_atom": -1.184, "band_gap_with_spin_orbit_eV": 0.0, "states_at_fermi_level_with_spin_orbit_per_eV_per_atom": 0.42, "dimensions_of_bonding": 3, "is_polar": false, "nearest_neighbours_Å": {"Li–Te": 2.93, "Sc–Te": 2.97, "Pa–Te": 3.08}, "neighbours": {"Li1": "6 Te (4 at 2.93 and 2 at 2.94 Å) [LiTe₆ octahedron]", "Li2": "6 Te (2 at 3.04 and 4 at 3.05 Å) [LiTe₆ octahedron, angles 86 to 94°]", "Sc": "6 Te (4 at 2.97 and 2 at 2.98 Å) [ScTe₆ octahedron, angles 86 to 94°]", "Pa": "6 Te (2 at 3.08 and 4 at 3.10 Å) [PaTe₆ octahedron, angles 85 to 95°]", "Te1": "3 Li (1 at 2.94 and 2 at 3.05 Å), 2 Sc at 2.97 Å and 1 Pa at 3.08 Å", "Te2": "3 Li (2 at 2.93 and 1 at 3.04 Å), 1 Sc at 2.98 Å and 2 Pa at 3.10 Å"}, "lowest_mixture_of_other_formulas": [{"formula": "LiScTe2", "space_group": "P-3m1", "share_of_atoms": 0.5, "formation_energy_eV_per_atom": -1.395, "structure_is_from": "OQMD"}, {"formula": "Pa7Te12", "space_group": "P-6", "share_of_atoms": 0.293, "formation_energy_eV_per_atom": -1.039, "structure_is_by_analogy": true}, {"formula": "Li2Te", "space_group": "Fm-3m", "share_of_atoms": 0.188, "formation_energy_eV_per_atom": -1.178, "structure_is_from": "the Materials Project"}, {"formula": "Pa7Te", "space_group": "Fm-3m", "share_of_atoms": 0.019, "formation_energy_eV_per_atom": -0.245, "structure_is_from": "Alexandria"}], "energy_above_that_mixture_meV_per_atom": 37}, "notes_on_the_results": {"notes": ["Through its 6 Te, Li1 shares edges with 6 Li, 4 Sc and 2 Pa, and corners with 6 Pa. Through its 6 Te, Li2 shares edges with 6 Li, 2 Sc and 4 Pa, and corners with 6 Sc. Through its 6 Te, Sc shares edges with 6 Li, 2 Sc and 4 Pa, and corners with 6 Li. Through its 6 Te, Pa shares edges with 6 Li, 4 Sc and 2 Pa, and corners with 6 Li.", "The moments on protactinium are the spins alone, without the orbital moment, which opposes the spin and is usually as large or larger. The real moments on protactinium, and their order, may be quite different, and in many such metals they vanish."]}, "run_times": {"relaxation_and_ground_state": ["The learned potential PET-MAD, first guess at the structure, which DFT may not use (8 atoms): 10 s on 4 vCPUs (Intel Xeon).", "r²SCAN+rVV10 single point, 2 runs (8 atoms): 17 s (144 k-points, light settings) and 32 s (48 k-points, spin-polarised) on 4 vCPUs (Intel Xeon).", "r²SCAN+rVV10 single point, 13 runs (spin-polarised): from 7 s (8 atoms, 144 k-points, light settings) to 31 s (16 atoms, 224 k-points) on 16 vCPUs (Intel Xeon), summing to 3.9 min.", "r²SCAN+rVV10 relaxation (8 atoms, 200 k-points, spin-polarised, 5 steps): 31 s on 16 vCPUs (Intel Xeon).", "r²SCAN+rVV10 single point (16 atoms, 72 k-points, spin-polarised, light settings): 24 s on 16 vCPUs (Intel Xeon).", "r²SCAN+rVV10 single point with band energies (16 atoms, 224 k-points, bands at 176 k-points, spin-polarised): 87 s on 16 vCPUs (Intel Xeon).", "r²SCAN+rVV10 single point with density of states (16 atoms, 48 k-points, 384-point k-mesh for the density of states, spin-polarised): 28 s on 16 vCPUs (Intel Xeon).", "r²SCAN+rVV10+SOC single point with density of states (16 atoms, 48 k-points, 384-point k-mesh for the density of states): 1.8 min on 16 vCPUs (Intel Xeon).", "Together these used 2.3 vCPU-hours."]}}